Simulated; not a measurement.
{"formula": "LaGa3(BO3)4", "space_group": "R32", "property": "elastic stiffness", "method": {"name": "r²SCAN, from the stresses under strains of about 1% with the atoms relaxed, at 0 K", "program": "dft", "known_error": "In our tests of r²SCAN on semiconductors and insulators without moments, the bulk modulus was typically 6% from the measured one (167 crystals), and the shear modulus 4%, mostly too high (57)."}, "notes": ["The constants are the independent ones, in Voigt's notation, with x along a and y in the plane of a and b.", "The first three moduli are a polycrystal's, as Hill's means of Reuss's and Voigt's bounds, and they give the sound speeds and the Debye temperature. The hydrostatic bulk modulus is a single crystal's, in the limit of zero pressure. The minimum conductivity is Cahill's estimate of what vibrations alone would carry in the same solid fully disordered, at high temperature, and isn't the crystal's.", "An elastically stable crystal can still have unstable vibrations.", "The remaining notes are on the crystal's structure and ground state.", "The gap in r²SCAN is typically 20 to 30% too narrow, by our tests."], "values": {"bulk_modulus_GPa": 188, "shear_modulus_GPa": 63.1, "young_modulus_GPa": 170, "poisson_ratio": 0.35, "elastically_stable": true, "elastic_constants_GPa": {"C11": 341, "C12": 212, "C13": 112, "C33": 222, "C44": 55.9, "C14": 15.9}, "density_g_per_cm3": 4.89, "hydrostatic_bulk_modulus_GPa": 178, "bulk_modulus_bounds_GPa": [178, 197], "shear_modulus_bounds_GPa": [59.6, 66.5], "universal_anisotropy_index": 0.69, "bulk_over_shear_modulus": 2.97, "young_moduli_along_x_y_z_GPa": [189, 189, 176], "linear_compressibilities_along_x_y_z_per_TPa": [1.13, 1.13, 3.37], "longitudinal_sound_speed_km_per_s": 7.46, "transverse_sound_speed_km_per_s": 3.59, "mean_sound_speed_km_per_s": 4.04, "debye_temperature_K": 560, "minimum_lattice_thermal_conductivity_W_per_m_K": 1.8}, "structure": {"cell": {"a": 9.532, "c": 7.557}, "sites": [["La", "3a", 0, 0, 0], ["Ga", "9d", 0.553, 0, 0], ["B", "3b", 0, 0, 0.5], ["B", "9e", 0.4433, 0, 0.5], ["O", "9e", 0.5891, 0, 0.5], ["O", "9e", 0.8544, 0, 0.5], ["O", "18f", 0.0289, 0.2179, 0.1903]], "relaxed_in": "r²SCAN", "starting_structure": "a calculated one from the Alexandria database"}, "ground_state": {"method": "r²SCAN", "program": "dft", "energy_above_hull_meV_per_atom": 12, "magnetic_order": "none"}, "run_times": {"this_property": ["r²SCAN relaxation in a fixed cell for the elastic constants, 5 runs (20 atoms, 100 k-points): from 9 s (1 step) to 25 s (5 steps) on 16 vCPUs (AMD EPYC), summing to 1.7 min."]}}